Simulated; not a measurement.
{"formula": "Sr4IrBi", "space_group": "C2/c", "property": "electric field gradients and quadrupole couplings", "method": {"name": "r²SCAN", "program": "dft", "known_error": "These runs use the DFT code's usual PAW data, as the ground state did."}, "notes": ["Spin–orbit coupling is left out, which can move the gradients at and beside Ir and Bi. In our tests it moved some heavy elements' by next to nothing, and Bi's in Bi₂Se₃ by over half.", "The gradients are those of the magnetic state, whose order, uneven filling of the orbitals or slight distortion can give a site a gradient or an asymmetry that the structure's symmetry forbids. Where it makes a site's atoms differ, the largest is given. An NQR line leaves out the hyperfine field of that order, which would split it.", "The remaining notes are on the crystal's structure and ground state.", "r²SCAN can give a metal moments that are too large, or that the real one lacks, and can choose the wrong order."], "caution": "Some of these results are doubtful; see the notes after them.", "structure": {"cell": {"a": 9.955, "b": 14.72, "c": 6.863, "beta": 119.2}, "sites": [["Sr", "8f", 0.1133, 0.167, 0.0777], ["Sr", "8f", 0.2225, 0.4391, 0.3101], ["Ir", "4e", 0, 0.9996, 0.25], ["Bi", "4e", 0, 0.6335, 0.25]], "relaxed_in": "r²SCAN", "starting_structure": "a calculated one from the Alexandria database"}, "values": {"sites": {"Sr1": {"Vzz_1e21_V_per_m2": -4.16, "asymmetry": 0.28, "isotope": "87Sr", "quadrupole_coupling_size_MHz": 30.7, "highest_NQR_line_MHz": 5.08}, "Sr2": {"Vzz_1e21_V_per_m2": -5.55, "asymmetry": 0.62, "isotope": "87Sr", "quadrupole_coupling_size_MHz": 40.9, "highest_NQR_line_MHz": 6.6}, "Ir": {"Vzz_1e21_V_per_m2": -19.7, "asymmetry": 0.54, "isotope": "191Ir", "quadrupole_coupling_size_MHz": 389, "highest_NQR_line_MHz": 204}, "Bi": {"Vzz_1e21_V_per_m2": 20.2, "asymmetry": 0.16, "Vzz_axis": "at 66° to its shortest bond (to Sr)", "isotope": "209Bi", "quadrupole_coupling_size_MHz": 206, "highest_NQR_line_MHz": 34.3}}}, "ground_state": {"method": "r²SCAN", "program": "dft", "energy_above_hull_meV_per_atom": 82, "magnetic_order": "ferromagnetic", "kind_of_order_is_decided_in_this_method": false}, "notes_on_the_results": {"notes": ["The gradients are for atoms at rest. Vzz is the tensor's principal value of largest size. A coupling is the size of eQVzz/h, for the isotope's tabulated quadrupole moment Q (Stone, IAEA, INDC(NDS)-0833, 2021, and for Bi arXiv:2503.19488). A site's number counts its element's sites in the structure's order.", "The gradient at Ir is less sure than the known error says.", "At Sr1, Sr2 and Ir, a coarser mesh of k-points may change the gradient by up to a quarter, or by 0.04 × 10²¹ V/m² where it is small.", "The remaining notes are on the crystal's structure and ground state.", "The magnetic order is undecided, since no order with opposed spins was tried."]}, "run_times": {"this_property": ["r²SCAN single point with electric field gradients (12 atoms, 420 k-points, spin-polarised): 4.2 min on 16 vCPUs (Intel Xeon).", "r²SCAN single point with electric field gradients on a coarser k-mesh as a check (12 atoms, 224 k-points, spin-polarised): 2.8 min on 16 vCPUs (Intel Xeon).", "Together these used 1.9 vCPU-hours."]}}